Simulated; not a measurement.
{"material": "monolayer WS₂ on TiN(100)", "family": "contacts to monolayer semiconductors", "design": {"channel": "WS2", "contact": "TiN", "face": null}, "system": "monolayer WS₂ on TiN(100)", "channel": "WS₂", "contact": "TiN", "contact_structure": "rock salt", "contact_face": "(100)", "method": "One unstrained sheet on a slab of the contact, relaxed in r²SCAN+rVV10 by our DFT code, with 0.1 eV of Gaussian smearing, from a structure that the learned potential PET-MAD had chosen and relaxed. The free sheet's HSE06 band edges, with spin–orbit shifts from r²SCAN in VASP, are placed by the electrostatic potential at the sheet's innermost atoms. The values are the cells' weighted mean.", "check_against_measurements": {"summary": "Against published spectra of 18 monolayers on clean conductors (such as those of Bruix et al.), hole barriers were 0.20 eV off (root mean square, and 0.64 at worst), and the change from one channel to another 0.13 eV off, while three monolayer transistors' electron barriers (Xing et al. and Liu et al.) were 0.16 to 0.63 eV under the calculated ones. The change from one contact to another is much less sure: in those spectra it was 0.23 eV off, no better than predicting no change (0.20), and in devices, mostly of thicker flakes that were calculated as one sheet, it was 0.34 eV off against 0.42, a gain that rests on one laboratory's series, with only 5 of 14 large calculated changes measured at half their size or more. One more measured contact gave no result, as its relaxation didn't settle. A later comparison, with one spectrum each of MoSSe, WSSe, PtTe₂, phosphorene, arsenene and PbI₂ (such as that of Sakano et al.), was worse: their hole barriers were 0.38 eV off (0.73 for phosphorene), and a change of channel 0.41 eV, against 0.73 for predicting none. Beyond those, only the dichalcogenides of Mo and W, PtSe₂, InSe and GaSe were compared. The other properties, the metallic compounds and most of the other contacts weren't.", "properties": {"electron barrier": {"bar": "missed, with an error of 0.23 eV in a change of contact in spectra, against 0.20 for predicting no change, though it met the bar in devices and, over all the spectra, for a change of channel", "least_change_taken_as_resolved": "0.45 eV"}, "hole barrier": {"bar": "missed, with an error of 0.23 eV in a change of contact in spectra, against 0.20 for predicting no change, though it met the bar in devices and, over all the spectra, for a change of channel", "least_change_taken_as_resolved": "0.45 eV"}}, "failed": {"a barrier's change between two contacts, against spectra": "an error in a change of 0.23 eV, against a bar of 0.40 and 0.20 for predicting no change, though it beat that against devices"}}, "limits": "This is an ideal, clean and static contact to an undoped sheet, unlike a metal that is evaporated straight onto one. The free sheet's edges are moved rigidly, which leaves out the contact's screening of the gap and the mixing of their states. Barriers read from transistors can be far lower. Only pure Fe, Co and Ni have spin, and no charge density wave is looked for. The sheet can shift one thin slab's work function by up to about 0.3 eV.", "definitions": "The electron barrier is the sheet's conduction edge less the Fermi level, and the hole barrier the Fermi level less its valence edge. The spacing is between the two facing planes of atoms. The work of separation parts the two without letting either relax.", "free_sheet": {"structure": "2H", "lattice_A": [3.17, 3.17], "ionisation_energy_eV": 5.89, "electron_affinity_eV": 3.823}, "values": {"electron_barrier_eV": 0.137, "hole_barrier_eV": 1.929, "work_function_of_slab_underside_eV": 2.891, "vacuum_level_change_on_adding_sheet_eV": 1.092, "rigid_work_of_separation_J_per_m2": 0.62, "spacing_between_outer_planes_A": 2.987}, "cells": [{"contact_thickness": "5 planes", "contact_strains": [0.0419, 0.0025], "area_A2": 130.5, "weight": 0.5, "values": {"electron_barrier_eV": 0.137, "hole_barrier_eV": 1.929, "work_function_of_slab_underside_eV": 2.884, "vacuum_level_change_on_adding_sheet_eV": 1.097, "rigid_work_of_separation_J_per_m2": 0.625, "spacing_between_outer_planes_A": 2.976}, "largest_force_eV_per_A": 0.005, "structure_from_learned_potential": {"cell_A": [[-4.754, -8.235, 0.0], [11.093, -8.235, 0.0], [0.0, 0.0, 28.645]], "symbols": ["W", "S", "S", "W", "S", "S", "W", "S", "S", "W", "S", "S", "W", "S", "S", "W", "S", "S", "W", "S", "S", "W", "S", "S", "W", "S", "S", "W", "S", "S", "W", "S", "S", "W", "S", "S", "W", "S", "S", "W", "S", "S", "W", "S", "S", "Ti", "Ti", "Ti", "Ti", "Ti", "Ti", "Ti", "Ti", "Ti", "Ti", "Ti", "Ti", "Ti", "Ti", "N", "N", "N", "N", "N", "N", "N", "N", "N", "N", "N", "N", "N", "N", "Ti", "Ti", "Ti", "Ti", "Ti", "Ti", "Ti", "Ti", "Ti", "Ti", "Ti", "Ti", "Ti", "Ti", "N", "N", "N", "N", "N", "N", "N", "N", "N", "N", "N", "N", "N", "N", "Ti", "Ti", "Ti", "Ti", "Ti", "Ti", "Ti", "Ti", "Ti", "Ti", "Ti", "Ti", "Ti", "Ti", "N", "N", "N", "N", "N", "N", "N", "N", "N", "N", "N", "N", "N", "N", "Ti", "Ti", "Ti", "Ti", "Ti", "Ti", "Ti", "Ti", "Ti", "Ti", "Ti", "Ti", "Ti", "Ti", "N", "N", "N", "N", "N", "N", "N", "N", "N", "N", "N", "N", "N", "N", "Ti", "Ti", "Ti", "Ti", "Ti", "Ti", "Ti", "Ti", "Ti", "Ti", "Ti", "Ti", "Ti", "Ti", "N", "N", "N", "N", "N", "N", "N", "N", "N", "N", "N", "N", "N", "N"], "positions_A": [[-0.28, -11.452, 19.981], [-0.244, -9.634, 21.572], [-0.283, -9.595, 18.458], [-1.846, -8.696, 20.054], [-1.829, -6.876, 21.619], [-1.85, -6.861, 18.495], [-3.442, -5.979, 20.071], [-3.47, -4.151, 21.634], [-3.457, -4.158, 18.511], [4.469, -14.233, 20.03], [4.434, -12.393, 21.583], [4.464, -12.423, 18.45], [2.876, -11.481, 19.983], [2.888, -9.641, 21.549], [2.896, -9.65, 18.435], [1.321, -8.701, 19.992], [1.349, -6.877, 21.557], [1.319, -6.858, 18.423], [-0.258, -5.955, 20.029], [-0.256, -4.147, 21.62], [-0.299, -4.101, 18.495], [-1.871, -3.237, 20.083], [-1.877, -1.403, 21.645], [-1.851, -1.421, 18.536], [6.039, -11.492, 20.044], [6.028, -9.644, 21.594], [6.076, -9.686, 18.481], [4.477, -8.73, 19.992], [4.479, -6.885, 21.533], [4.5, -6.914, 18.397], [2.908, -5.96, 19.963], [2.918, -4.15, 21.559], [2.862, -4.093, 18.425], [1.31, -3.212, 20.043], [1.335, -1.397, 21.631], [1.306, -1.363, 18.52], [-0.274, -0.485, 20.093], [-0.289, 1.353, 21.634], [-0.254, 1.32, 18.51], [7.64, -8.741, 20.053], [7.616, -6.888, 21.581], [7.676, -6.95, 18.449], [6.062, -5.989, 19.965], [6.049, -4.157, 21.537], [6.037, -4.148, 18.401], [-1.7, -8.834, 15.348], [-1.142, -5.894, 15.348], [-0.561, -2.955, 15.349], [-0.005, 0.005, 15.348], [1.358, -9.417, 15.346], [1.9, -6.484, 15.36], [2.507, -3.551, 15.362], [3.875, -12.926, 15.359], [4.416, -9.99, 15.345], [4.957, -7.05, 15.368], [5.574, -4.119, 15.368], [6.913, -13.523, 15.348], [7.473, -10.581, 15.346], [8.024, -7.625, 15.359], [9.284, -9.404, 15.43], [5.089, -14.693, 15.437], [5.676, -11.752, 15.435], [6.228, -8.806, 15.436], [1.244, -1.777, 15.429], [-2.955, -7.064, 15.435], [8.729, -12.353, 15.435], [3.739, -5.301, 15.441], [-0.451, -10.602, 15.434], [0.1, -7.658, 15.437], [0.686, -4.72, 15.439], [6.792, -5.872, 15.438], [2.614, -11.174, 15.434], [3.164, -8.232, 15.438], [1.245, -1.765, 13.339], [-2.943, -7.058, 13.339], [-2.377, -4.117, 13.339], [9.282, -9.411, 13.339], [-0.453, -10.588, 13.339], [0.113, -7.646, 13.339], [0.679, -4.706, 13.339], [6.792, -5.882, 13.339], [2.604, -11.176, 13.339], [3.17, -8.235, 13.339], [3.736, -5.294, 13.339], [5.094, -14.705, 13.339], [5.66, -11.764, 13.339], [6.226, -8.823, 13.339], [7.471, -10.588, 13.349], [8.037, -7.646, 13.349], [3.849, -12.94, 13.349], [4.415, -9.999, 13.349], [-0.566, -2.941, 13.349], [11.093, -8.235, 13.349], [6.905, -13.528, 13.349], [1.924, -6.47, 13.349], [2.49, -3.529, 13.349], [-1.698, -8.823, 13.349], [-1.132, -5.882, 13.349], [4.981, -7.058, 13.349], [5.547, -4.117, 13.349], [1.358, -9.411, 13.349], [-0.566, -2.941, 11.238], [11.093, -8.235, 11.238], [6.905, -13.528, 11.238], [7.471, -10.588, 11.238], [2.49, -3.529, 11.238], [-1.698, -8.823, 11.238], [-1.132, -5.882, 11.238], [4.981, -7.058, 11.238], [5.547, -4.117, 11.238], [1.358, -9.411, 11.238], [1.924, -6.47, 11.238], [8.037, -7.646, 11.238], [3.849, -12.94, 11.238], [4.415, -9.999, 11.238], [5.66, -11.764, 11.236], [6.226, -8.823, 11.236], [6.792, -5.882, 11.236], [2.604, -11.176, 11.236], [8.716, -12.352, 11.236], [9.282, -9.411, 11.236], [5.094, -14.705, 11.236], [0.113, -7.646, 11.236], [0.679, -4.706, 11.236], [1.245, -1.765, 11.236], [-2.943, -7.058, 11.236], [3.17, -8.235, 11.236], [3.736, -5.294, 11.236], [-0.453, -10.588, 11.236], [8.716, -12.352, 9.144], [9.282, -9.411, 9.144], [5.094, -14.705, 9.144], [5.66, -11.764, 9.144], [0.679, -4.706, 9.144], [1.245, -1.765, 9.144], [-2.943, -7.058, 9.144], [3.17, -8.235, 9.144], [3.736, -5.294, 9.144], [-0.453, -10.588, 9.144], [0.113, -7.646, 9.144], [6.226, -8.823, 9.144], [6.792, -5.882, 9.144], [2.604, -11.176, 9.144], [3.849, -12.94, 9.13], [4.415, -9.999, 9.13], [4.981, -7.058, 9.13], [5.547, -4.117, 9.13], [6.905, -13.528, 9.13], [7.471, -10.588, 9.13], [8.037, -7.646, 9.13], [-1.698, -8.823, 9.13], [-1.132, -5.882, 9.13], [-0.566, -2.941, 9.13], [11.093, -8.235, 9.13], [1.358, -9.411, 9.13], [1.924, -6.47, 9.13], [2.49, -3.529, 9.13], [6.905, -13.528, 7.161], [7.471, -10.588, 7.161], [8.037, -7.646, 7.161], [3.849, -12.94, 7.161], [-1.132, -5.882, 7.161], [-0.566, -2.941, 7.161], [-4.754, -8.235, 7.161], [1.358, -9.411, 7.161], [1.924, -6.47, 7.161], [2.49, -3.529, 7.161], [-1.698, -8.823, 7.161], [4.415, -9.999, 7.161], [4.981, -7.058, 7.161], [0.792, -12.352, 7.161], [6.792, -5.882, 7.0], [2.604, -11.176, 7.0], [3.17, -8.235, 7.0], [3.736, -5.294, 7.0], [5.094, -14.705, 7.0], [5.66, -11.764, 7.0], [6.226, -8.823, 7.0], [1.245, -1.765, 7.0], [-2.943, -7.058, 7.0], [8.716, -12.352, 7.0], [9.282, -9.411, 7.0], [-0.453, -10.588, 7.0], [0.113, -7.646, 7.0], [0.679, -4.706, 7.0]]}, "structure_after_dft": {"cell_A": [[-4.754, -8.235, 0.0], [11.093, -8.235, 0.0], [0.0, 0.0, 28.645]], "symbols": ["W", "S", "S", "W", "S", "S", "W", "S", "S", "W", "S", "S", "W", "S", "S", "W", "S", "S", "W", "S", "S", "W", "S", "S", "W", "S", "S", "W", "S", "S", "W", "S", "S", "W", "S", "S", "W", "S", "S", "W", "S", "S", "W", "S", "S", "Ti", "Ti", "Ti", "Ti", "Ti", "Ti", "Ti", "Ti", "Ti", "Ti", "Ti", "Ti", "Ti", "Ti", "N", "N", "N", "N", "N", "N", "N", "N", "N", "N", "N", "N", "N", "N", "Ti", "Ti", "Ti", "Ti", "Ti", "Ti", "Ti", "Ti", "Ti", "Ti", "Ti", "Ti", "Ti", "Ti", "N", "N", "N", "N", "N", "N", "N", "N", "N", "N", "N", "N", "N", "N", "Ti", "Ti", "Ti", "Ti", "Ti", "Ti", "Ti", "Ti", "Ti", "Ti", "Ti", "Ti", "Ti", "Ti", "N", "N", "N", "N", "N", "N", "N", "N", "N", "N", "N", "N", "N", "N", "Ti", "Ti", "Ti", "Ti", "Ti", "Ti", "Ti", "Ti", "Ti", "Ti", "Ti", "Ti", "Ti", "Ti", "N", "N", "N", "N", "N", "N", "N", "N", "N", "N", "N", "N", "N", "N", "Ti", "Ti", "Ti", "Ti", "Ti", "Ti", "Ti", "Ti", "Ti", "Ti", "Ti", "Ti", "Ti", "Ti", "N", "N", "N", "N", "N", "N", "N", "N", "N", "N", "N", "N", "N", "N"], "positions_A": [[-0.28, -11.442, 19.891], [-0.233, -9.631, 21.486], [-0.296, -9.584, 18.367], [-1.846, -8.692, 19.983], [-1.819, -6.871, 21.546], [-1.852, -6.855, 18.418], [-3.439, -5.979, 20.004], [-3.48, -4.149, 21.562], [-3.451, -4.165, 18.434], [4.476, -14.236, 19.95], [4.426, -12.389, 21.49], [4.47, -12.43, 18.357], [2.877, -11.475, 19.884], [2.892, -9.641, 21.451], [2.897, -9.643, 18.33], [1.324, -8.696, 19.899], [1.364, -6.875, 21.462], [1.318, -6.847, 18.329], [-0.253, -5.949, 19.952], [-0.255, -4.146, 21.548], [-0.302, -4.088, 18.419], [-1.873, -3.234, 20.019], [-1.883, -1.404, 21.584], [-1.845, -1.423, 18.467], [6.04, -11.491, 19.961], [6.022, -9.645, 21.511], [6.089, -9.688, 18.391], [4.482, -8.731, 19.898], [4.488, -6.884, 21.43], [4.51, -6.913, 18.296], [2.916, -5.952, 19.87], [2.927, -4.149, 21.468], [2.852, -4.076, 18.334], [1.309, -3.205, 19.974], [1.341, -1.396, 21.568], [1.298, -1.36, 18.452], [-0.274, -0.489, 20.034], [-0.292, 1.357, 21.564], [-0.246, 1.307, 18.437], [7.643, -8.745, 19.98], [7.616, -6.886, 21.492], [7.691, -6.962, 18.358], [6.073, -5.986, 19.869], [6.051, -4.154, 21.433], [6.034, -4.141, 18.298], [-1.699, -8.838, 15.345], [-1.154, -5.901, 15.353], [-0.551, -2.962, 15.355], [-0.011, 0.014, 15.349], [1.361, -9.419, 15.348], [1.882, -6.489, 15.372], [2.519, -3.56, 15.375], [3.886, -12.916, 15.369], [4.416, -9.991, 15.347], [4.941, -7.047, 15.38], [5.59, -4.117, 15.382], [6.914, -13.516, 15.35], [7.476, -10.577, 15.346], [8.014, -7.61, 15.37], [9.285, -9.403, 15.433], [5.09, -14.691, 15.449], [5.68, -11.748, 15.451], [6.227, -8.807, 15.438], [1.243, -1.777, 15.435], [-2.96, -7.063, 15.449], [8.728, -12.351, 15.446], [3.734, -5.303, 15.449], [-0.451, -10.604, 15.442], [0.093, -7.662, 15.453], [0.68, -4.722, 15.448], [6.792, -5.872, 15.449], [2.617, -11.172, 15.45], [3.16, -8.235, 15.448], [1.245, -1.765, 13.354], [-2.943, -7.058, 13.354], [-2.377, -4.117, 13.354], [9.282, -9.411, 13.354], [-0.453, -10.588, 13.354], [0.113, -7.646, 13.354], [0.679, -4.706, 13.354], [6.792, -5.882, 13.354], [2.604, -11.176, 13.354], [3.17, -8.235, 13.354], [3.736, -5.294, 13.354], [5.094, -14.705, 13.354], [5.66, -11.764, 13.354], [6.226, -8.823, 13.354], [7.471, -10.588, 13.36], [8.037, -7.646, 13.36], [3.849, -12.94, 13.36], [4.415, -9.999, 13.36], [-0.566, -2.941, 13.36], [11.093, -8.235, 13.36], [6.905, -13.528, 13.36], [1.924, -6.47, 13.36], [2.49, -3.529, 13.36], [-1.698, -8.823, 13.36], [-1.132, -5.882, 13.36], [4.981, -7.058, 13.36], [5.547, -4.117, 13.36], [1.358, -9.411, 13.36], [-0.566, -2.941, 11.252], [11.093, -8.235, 11.252], [6.905, -13.528, 11.252], [7.471, -10.588, 11.252], [2.49, -3.529, 11.252], [-1.698, -8.823, 11.252], [-1.132, -5.882, 11.252], [4.981, -7.058, 11.252], [5.547, -4.117, 11.252], [1.358, -9.411, 11.252], [1.924, -6.47, 11.252], [8.037, -7.646, 11.252], [3.849, -12.94, 11.252], [4.415, -9.999, 11.252], [5.66, -11.764, 11.255], [6.226, -8.823, 11.255], [6.792, -5.882, 11.255], [2.604, -11.176, 11.255], [8.716, -12.352, 11.255], [9.282, -9.411, 11.255], [5.094, -14.705, 11.255], [0.113, -7.646, 11.255], [0.679, -4.706, 11.255], [1.245, -1.765, 11.255], [-2.943, -7.058, 11.255], [3.17, -8.235, 11.255], [3.736, -5.294, 11.255], [-0.453, -10.588, 11.255], [8.716, -12.352, 9.16], [9.282, -9.411, 9.16], [5.094, -14.705, 9.16], [5.66, -11.764, 9.16], [0.679, -4.706, 9.16], [1.245, -1.765, 9.16], [-2.943, -7.058, 9.16], [3.17, -8.235, 9.16], [3.736, -5.294, 9.16], [-0.453, -10.588, 9.16], [0.113, -7.646, 9.16], [6.226, -8.823, 9.16], [6.792, -5.882, 9.16], [2.604, -11.176, 9.16], [3.849, -12.94, 9.154], [4.415, -9.999, 9.154], [4.981, -7.058, 9.154], [5.547, -4.117, 9.154], [6.905, -13.528, 9.154], [7.471, -10.588, 9.154], [8.037, -7.646, 9.154], [-1.698, -8.823, 9.154], [-1.132, -5.882, 9.154], [-0.566, -2.941, 9.154], [11.093, -8.235, 9.154], [1.358, -9.411, 9.154], [1.924, -6.47, 9.154], [2.49, -3.529, 9.154], [6.905, -13.528, 7.176], [7.471, -10.588, 7.176], [8.037, -7.646, 7.176], [3.849, -12.94, 7.176], [-1.132, -5.882, 7.176], [-0.566, -2.941, 7.176], [-4.754, -8.235, 7.176], [1.358, -9.411, 7.176], [1.924, -6.47, 7.176], [2.49, -3.529, 7.176], [-1.698, -8.823, 7.176], [4.415, -9.999, 7.176], [4.981, -7.058, 7.176], [0.792, -12.352, 7.176], [6.792, -5.882, 7.024], [2.604, -11.176, 7.024], [3.17, -8.235, 7.024], [3.736, -5.294, 7.024], [5.094, -14.705, 7.024], [5.66, -11.764, 7.024], [6.226, -8.823, 7.024], [1.245, -1.765, 7.024], [-2.943, -7.058, 7.024], [8.716, -12.352, 7.024], [9.282, -9.411, 7.024], [-0.453, -10.588, 7.024], [0.113, -7.646, 7.024], [0.679, -4.706, 7.024]]}}, {"contact_thickness": "6 planes", "contact_strains": [0.0419, 0.0025], "area_A2": 130.5, "weight": 0.5, "values": {"electron_barrier_eV": 0.137, "hole_barrier_eV": 1.929, "work_function_of_slab_underside_eV": 2.897, "vacuum_level_change_on_adding_sheet_eV": 1.088, "rigid_work_of_separation_J_per_m2": 0.614, "spacing_between_outer_planes_A": 2.997}, "largest_force_eV_per_A": 0.008, "structure_from_learned_potential": {"cell_A": [[-4.754, -8.235, 0.0], [11.093, -8.235, 0.0], [0.0, 0.0, 30.754]], "symbols": ["W", "S", "S", "W", "S", "S", "W", "S", "S", "W", "S", "S", "W", "S", "S", "W", "S", "S", "W", "S", "S", "W", "S", "S", "W", "S", "S", "W", "S", "S", "W", "S", "S", "W", "S", "S", "W", "S", "S", "W", "S", "S", "W", "S", "S", "Ti", "Ti", "Ti", "Ti", "Ti", "Ti", "Ti", "Ti", "Ti", "Ti", "Ti", "Ti", "Ti", "Ti", "N", "N", "N", "N", "N", "N", "N", "N", "N", "N", "N", "N", "N", "N", "Ti", "Ti", "Ti", "Ti", "Ti", "Ti", "Ti", "Ti", "Ti", "Ti", "Ti", "Ti", "Ti", "Ti", "N", "N", "N", "N", "N", "N", "N", "N", "N", "N", "N", "N", "N", "N", "Ti", "Ti", "Ti", "Ti", "Ti", "Ti", "Ti", "Ti", "Ti", "Ti", "Ti", "Ti", "Ti", "Ti", "N", "N", "N", "N", "N", "N", "N", "N", "N", "N", "N", "N", "N", "N", "Ti", "Ti", "Ti", "Ti", "Ti", "Ti", "Ti", "Ti", "Ti", "Ti", "Ti", "Ti", "Ti", "Ti", "N", "N", "N", "N", "N", "N", "N", "N", "N", "N", "N", "N", "N", "N", "Ti", "Ti", "Ti", "Ti", "Ti", "Ti", "Ti", "Ti", "Ti", "Ti", "Ti", "Ti", "Ti", "Ti", "N", "N", "N", "N", "N", "N", "N", "N", "N", "N", "N", "N", "N", "N", "Ti", "Ti", "Ti", "Ti", "Ti", "Ti", "Ti", "Ti", "Ti", "Ti", "Ti", "Ti", "Ti", "Ti", "N", "N", "N", "N", "N", "N", "N", "N", "N", "N", "N", "N", "N", "N"], "positions_A": [[-3.587, -17.684, 22.183], [-3.579, -15.86, 23.742], [-3.586, -15.857, 20.618], [-5.184, -14.968, 22.178], [-5.219, -13.134, 23.735], [-5.194, -13.153, 20.61], [-6.792, -12.238, 22.135], [-6.798, -10.39, 23.688], [-6.758, -10.427, 20.574], [1.141, -20.455, 22.085], [1.162, -18.621, 23.66], [1.154, -18.615, 20.546], [-0.416, -17.679, 22.118], [-0.387, -15.859, 23.685], [-0.421, -15.834, 20.553], [-1.999, -14.943, 22.158], [-2.006, -13.13, 23.742], [-2.034, -13.098, 20.618], [-3.614, -12.226, 22.19], [-3.625, -10.386, 23.746], [-3.586, -10.416, 20.634], [-5.191, -9.486, 22.145], [-5.209, -7.634, 23.674], [-5.155, -7.692, 20.54], [2.742, -17.704, 22.095], [2.754, -15.865, 23.644], [2.758, -15.878, 20.508], [1.172, -14.938, 22.089], [1.183, -13.131, 23.688], [1.125, -13.07, 20.555], [-0.431, -12.2, 22.171], [-0.415, -10.381, 23.754], [-0.43, -10.359, 20.644], [-2.016, -9.474, 22.2], [-2.037, -7.63, 23.734], [-1.988, -7.676, 20.608], [-3.606, -6.745, 22.12], [-3.638, -4.905, 23.677], [-3.616, -4.928, 20.542], [4.329, -14.962, 22.067], [4.323, -13.138, 23.647], [4.296, -13.112, 20.511], [2.738, -12.195, 22.106], [2.775, -10.381, 23.701], [2.732, -10.337, 20.587], [-1.705, -8.812, 17.458], [-1.119, -5.872, 17.457], [-0.564, -2.932, 17.454], [-0.016, 0.02, 17.47], [1.356, -9.419, 17.456], [1.92, -6.477, 17.455], [2.495, -3.536, 17.455], [3.874, -12.948, 17.476], [4.414, -10.008, 17.454], [4.958, -7.074, 17.465], [5.56, -4.14, 17.467], [6.932, -13.516, 17.471], [7.472, -10.582, 17.454], [8.011, -7.644, 17.475], [9.283, -9.397, 17.546], [5.094, -14.699, 17.55], [5.668, -11.767, 17.545], [6.218, -8.825, 17.549], [1.248, -1.753, 17.541], [-2.948, -7.046, 17.548], [8.731, -12.342, 17.546], [3.744, -5.306, 17.549], [-0.452, -10.595, 17.538], [0.103, -7.646, 17.544], [0.693, -4.701, 17.545], [6.797, -5.892, 17.552], [2.605, -11.192, 17.544], [3.156, -8.246, 17.546], [1.245, -1.765, 15.447], [-2.943, -7.058, 15.447], [-2.377, -4.117, 15.447], [9.282, -9.411, 15.447], [-0.453, -10.588, 15.447], [0.113, -7.646, 15.447], [0.679, -4.706, 15.447], [6.792, -5.882, 15.447], [2.604, -11.176, 15.447], [3.17, -8.235, 15.447], [3.736, -5.294, 15.447], [5.094, -14.705, 15.447], [5.66, -11.764, 15.447], [6.226, -8.823, 15.447], [7.471, -10.588, 15.462], [8.037, -7.646, 15.462], [3.849, -12.94, 15.462], [4.415, -9.999, 15.462], [-0.566, -2.941, 15.462], [11.093, -8.235, 15.462], [6.905, -13.528, 15.462], [1.924, -6.47, 15.462], [2.49, -3.529, 15.462], [-1.698, -8.823, 15.462], [-1.132, -5.882, 15.462], [4.981, -7.058, 15.462], [5.547, -4.117, 15.462], [1.358, -9.411, 15.462], [-0.566, -2.941, 13.367], [11.093, -8.235, 13.367], [6.905, -13.528, 13.367], [7.471, -10.588, 13.367], [2.49, -3.529, 13.367], [-1.698, -8.823, 13.367], [-1.132, -5.882, 13.367], [4.981, -7.058, 13.367], [5.547, -4.117, 13.367], [1.358, -9.411, 13.367], [1.924, -6.47, 13.367], [8.037, -7.646, 13.367], [3.849, -12.94, 13.367], [4.415, -9.999, 13.367], [5.66, -11.764, 13.327], [6.226, -8.823, 13.327], [6.792, -5.882, 13.327], [2.604, -11.176, 13.327], [8.716, -12.352, 13.327], [9.282, -9.411, 13.327], [5.094, -14.705, 13.327], [0.113, -7.646, 13.327], [0.679, -4.706, 13.327], [1.245, -1.765, 13.327], [-2.943, -7.058, 13.327], [3.17, -8.235, 13.327], [3.736, -5.294, 13.327], [-0.453, -10.588, 13.327], [8.716, -12.352, 11.221], [9.282, -9.411, 11.221], [5.094, -14.705, 11.221], [5.66, -11.764, 11.221], [0.679, -4.706, 11.221], [1.245, -1.765, 11.221], [-2.943, -7.058, 11.221], [3.17, -8.235, 11.221], [3.736, -5.294, 11.221], [-0.453, -10.588, 11.221], [0.113, -7.646, 11.221], [6.226, -8.823, 11.221], [6.792, -5.882, 11.221], [2.604, -11.176, 11.221], [3.849, -12.94, 11.256], [4.415, -9.999, 11.256], [4.981, -7.058, 11.256], [5.547, -4.117, 11.256], [6.905, -13.528, 11.256], [7.471, -10.588, 11.256], [8.037, -7.646, 11.256], [-1.698, -8.823, 11.256], [-1.132, -5.882, 11.256], [-0.566, -2.941, 11.256], [11.093, -8.235, 11.256], [1.358, -9.411, 11.256], [1.924, -6.47, 11.256], [2.49, -3.529, 11.256], [6.905, -13.528, 9.145], [7.471, -10.588, 9.145], [8.037, -7.646, 9.145], [3.849, -12.94, 9.145], [-1.132, -5.882, 9.145], [-0.566, -2.941, 9.145], [-4.754, -8.235, 9.145], [1.358, -9.411, 9.145], [1.924, -6.47, 9.145], [2.49, -3.529, 9.145], [-1.698, -8.823, 9.145], [4.415, -9.999, 9.145], [4.981, -7.058, 9.145], [0.792, -12.352, 9.145], [6.792, -5.882, 9.128], [2.604, -11.176, 9.128], [3.17, -8.235, 9.128], [3.736, -5.294, 9.128], [5.094, -14.705, 9.128], [5.66, -11.764, 9.128], [6.226, -8.823, 9.128], [1.245, -1.765, 9.128], [-2.943, -7.058, 9.128], [8.716, -12.352, 9.128], [9.282, -9.411, 9.128], [-0.453, -10.588, 9.128], [0.113, -7.646, 9.128], [0.679, -4.706, 9.128], [5.094, -14.705, 7.162], [5.66, -11.764, 7.162], [6.226, -8.823, 7.162], [6.792, -5.882, 7.162], [-2.943, -7.058, 7.162], [8.716, -12.352, 7.162], [9.282, -9.411, 7.162], [-0.453, -10.588, 7.162], [0.113, -7.646, 7.162], [0.679, -4.706, 7.162], [1.245, -1.765, 7.162], [2.604, -11.176, 7.162], [3.17, -8.235, 7.162], [3.736, -5.294, 7.162], [4.981, -7.058, 7.0], [5.547, -4.117, 7.0], [1.358, -9.411, 7.0], [1.924, -6.47, 7.0], [8.037, -7.646, 7.0], [3.849, -12.94, 7.0], [4.415, -9.999, 7.0], [-0.566, -2.941, 7.0], [11.093, -8.235, 7.0], [6.905, -13.528, 7.0], [7.471, -10.588, 7.0], [2.49, -3.529, 7.0], [-1.698, -8.823, 7.0], [-1.132, -5.882, 7.0]]}, "structure_after_dft": {"cell_A": [[-4.754, -8.235, 0.0], [11.093, -8.235, 0.0], [0.0, 0.0, 30.754]], "symbols": ["W", "S", "S", "W", "S", "S", "W", "S", "S", "W", "S", "S", "W", "S", "S", "W", "S", "S", "W", "S", "S", "W", "S", "S", "W", "S", "S", "W", "S", "S", "W", "S", "S", "W", "S", "S", "W", "S", "S", "W", "S", "S", "W", "S", "S", "Ti", "Ti", "Ti", "Ti", "Ti", "Ti", "Ti", "Ti", "Ti", "Ti", "Ti", "Ti", "Ti", "Ti", "N", "N", "N", "N", "N", "N", "N", "N", "N", "N", "N", "N", "N", "N", "Ti", "Ti", "Ti", "Ti", "Ti", "Ti", "Ti", "Ti", "Ti", "Ti", "Ti", "Ti", "Ti", "Ti", "N", "N", "N", "N", "N", "N", "N", "N", "N", "N", "N", "N", "N", "N", "Ti", "Ti", "Ti", "Ti", "Ti", "Ti", "Ti", "Ti", "Ti", "Ti", "Ti", "Ti", "Ti", "Ti", "N", "N", "N", "N", "N", "N", "N", "N", "N", "N", "N", "N", "N", "N", "Ti", "Ti", "Ti", "Ti", "Ti", "Ti", "Ti", "Ti", "Ti", "Ti", "Ti", "Ti", "Ti", "Ti", "N", "N", "N", "N", "N", "N", "N", "N", "N", "N", "N", "N", "N", "N", "Ti", "Ti", "Ti", "Ti", "Ti", "Ti", "Ti", "Ti", "Ti", "Ti", "Ti", "Ti", "Ti", "Ti", "N", "N", "N", "N", "N", "N", "N", "N", "N", "N", "N", "N", "N", "N", "Ti", "Ti", "Ti", "Ti", "Ti", "Ti", "Ti", "Ti", "Ti", "Ti", "Ti", "Ti", "Ti", "Ti", "N", "N", "N", "N", "N", "N", "N", "N", "N", "N", "N", "N", "N", "N"], "positions_A": [[-3.588, -17.682, 22.111], [-3.573, -15.855, 23.667], [-3.586, -15.855, 20.54], [-5.182, -14.969, 22.105], [-5.227, -13.132, 23.655], [-5.187, -13.162, 20.525], [-6.79, -12.236, 22.046], [-6.801, -10.392, 23.598], [-6.748, -10.428, 20.475], [1.143, -20.448, 21.986], [1.168, -18.62, 23.562], [1.15, -18.607, 20.44], [-0.414, -17.674, 22.028], [-0.374, -15.856, 23.595], [-0.424, -15.825, 20.463], [-1.996, -14.939, 22.082], [-2.008, -13.128, 23.667], [-2.034, -13.092, 20.54], [-3.616, -12.224, 22.117], [-3.631, -10.388, 23.675], [-3.579, -10.418, 20.556], [-5.187, -9.492, 22.062], [-5.208, -7.634, 23.58], [-5.144, -7.699, 20.446], [2.748, -17.704, 21.998], [2.764, -15.865, 23.541], [2.763, -15.874, 20.408], [1.178, -14.931, 21.999], [1.19, -13.129, 23.599], [1.117, -13.056, 20.466], [-0.431, -12.194, 22.1], [-0.412, -10.38, 23.688], [-0.433, -10.358, 20.571], [-2.015, -9.479, 22.133], [-2.04, -7.628, 23.657], [-1.98, -7.689, 20.528], [-3.6, -6.746, 22.034], [-3.642, -4.902, 23.579], [-3.61, -4.932, 20.445], [4.338, -14.958, 21.971], [4.328, -13.134, 23.545], [4.293, -13.104, 20.41], [2.739, -12.185, 22.018], [2.785, -10.378, 23.617], [2.72, -10.327, 20.498], [-1.71, -8.8, 17.44], [-1.116, -5.864, 17.441], [-0.562, -2.93, 17.433], [-0.024, 0.03, 17.458], [1.355, -9.421, 17.431], [1.911, -6.48, 17.436], [2.502, -3.54, 17.437], [3.884, -12.949, 17.465], [4.416, -10.011, 17.434], [4.946, -7.08, 17.451], [5.569, -4.148, 17.454], [6.942, -13.51, 17.458], [7.472, -10.585, 17.435], [8.0, -7.645, 17.462], [9.282, -9.397, 17.531], [5.092, -14.7, 17.538], [5.669, -11.768, 17.537], [6.214, -8.828, 17.54], [1.249, -1.752, 17.524], [-2.947, -7.044, 17.538], [8.734, -12.339, 17.541], [3.74, -5.306, 17.537], [-0.453, -10.595, 17.524], [0.1, -7.645, 17.538], [0.695, -4.699, 17.537], [6.79, -5.894, 17.539], [2.603, -11.194, 17.53], [3.15, -8.249, 17.542], [1.245, -1.765, 15.435], [-2.943, -7.058, 15.435], [-2.377, -4.117, 15.435], [9.282, -9.411, 15.435], [-0.453, -10.588, 15.435], [0.113, -7.646, 15.435], [0.679, -4.706, 15.435], [6.792, -5.882, 15.435], [2.604, -11.176, 15.435], [3.17, -8.235, 15.435], [3.736, -5.294, 15.435], [5.094, -14.705, 15.435], [5.66, -11.764, 15.435], [6.226, -8.823, 15.435], [7.471, -10.588, 15.466], [8.037, -7.646, 15.466], [3.849, -12.94, 15.466], [4.415, -9.999, 15.466], [-0.566, -2.941, 15.466], [11.093, -8.235, 15.466], [6.905, -13.528, 15.466], [1.924, -6.47, 15.466], [2.49, -3.529, 15.466], [-1.698, -8.823, 15.466], [-1.132, -5.882, 15.466], [4.981, -7.058, 15.466], [5.547, -4.117, 15.466], [1.358, -9.411, 15.466], [-0.566, -2.941, 13.37], [11.093, -8.235, 13.37], [6.905, -13.528, 13.37], [7.471, -10.588, 13.37], [2.49, -3.529, 13.37], [-1.698, -8.823, 13.37], [-1.132, -5.882, 13.37], [4.981, -7.058, 13.37], [5.547, -4.117, 13.37], [1.358, -9.411, 13.37], [1.924, -6.47, 13.37], [8.037, -7.646, 13.37], [3.849, -12.94, 13.37], [4.415, -9.999, 13.37], [5.66, -11.764, 13.331], [6.226, -8.823, 13.331], [6.792, -5.882, 13.331], [2.604, -11.176, 13.331], [8.716, -12.352, 13.331], [9.282, -9.411, 13.331], [5.094, -14.705, 13.331], [0.113, -7.646, 13.331], [0.679, -4.706, 13.331], [1.245, -1.765, 13.331], [-2.943, -7.058, 13.331], [3.17, -8.235, 13.331], [3.736, -5.294, 13.331], [-0.453, -10.588, 13.331], [8.716, -12.352, 11.24], [9.282, -9.411, 11.24], [5.094, -14.705, 11.24], [5.66, -11.764, 11.24], [0.679, -4.706, 11.24], [1.245, -1.765, 11.24], [-2.943, -7.058, 11.24], [3.17, -8.235, 11.24], [3.736, -5.294, 11.24], [-0.453, -10.588, 11.24], [0.113, -7.646, 11.24], [6.226, -8.823, 11.24], [6.792, -5.882, 11.24], [2.604, -11.176, 11.24], [3.849, -12.94, 11.279], [4.415, -9.999, 11.279], [4.981, -7.058, 11.279], [5.547, -4.117, 11.279], [6.905, -13.528, 11.279], [7.471, -10.588, 11.279], [8.037, -7.646, 11.279], [-1.698, -8.823, 11.279], [-1.132, -5.882, 11.279], [-0.566, -2.941, 11.279], [11.093, -8.235, 11.279], [1.358, -9.411, 11.279], [1.924, -6.47, 11.279], [2.49, -3.529, 11.279], [6.905, -13.528, 9.182], [7.471, -10.588, 9.182], [8.037, -7.646, 9.182], [3.849, -12.94, 9.182], [-1.132, -5.882, 9.182], [-0.566, -2.941, 9.182], [-4.754, -8.235, 9.182], [1.358, -9.411, 9.182], [1.924, -6.47, 9.182], [2.49, -3.529, 9.182], [-1.698, -8.823, 9.182], [4.415, -9.999, 9.182], [4.981, -7.058, 9.182], [0.792, -12.352, 9.182], [6.792, -5.882, 9.15], [2.604, -11.176, 9.15], [3.17, -8.235, 9.15], [3.736, -5.294, 9.15], [5.094, -14.705, 9.15], [5.66, -11.764, 9.15], [6.226, -8.823, 9.15], [1.245, -1.765, 9.15], [-2.943, -7.058, 9.15], [8.716, -12.352, 9.15], [9.282, -9.411, 9.15], [-0.453, -10.588, 9.15], [0.113, -7.646, 9.15], [0.679, -4.706, 9.15], [5.094, -14.705, 7.191], [5.66, -11.764, 7.191], [6.226, -8.823, 7.191], [6.792, -5.882, 7.191], [-2.943, -7.058, 7.191], [8.716, -12.352, 7.191], [9.282, -9.411, 7.191], [-0.453, -10.588, 7.191], [0.113, -7.646, 7.191], [0.679, -4.706, 7.191], [1.245, -1.765, 7.191], [2.604, -11.176, 7.191], [3.17, -8.235, 7.191], [3.736, -5.294, 7.191], [4.981, -7.058, 7.036], [5.547, -4.117, 7.036], [1.358, -9.411, 7.036], [1.924, -6.47, 7.036], [8.037, -7.646, 7.036], [3.849, -12.94, 7.036], [4.415, -9.999, 7.036], [-0.566, -2.941, 7.036], [11.093, -8.235, 7.036], [6.905, -13.528, 7.036], [7.471, -10.588, 7.036], [2.49, -3.529, 7.036], [-1.698, -8.823, 7.036], [-1.132, -5.882, 7.036]]}}], "notes_on_the_results": {"notes": ["in the slab's own method the sheet's conduction edge lies at −0.02 eV from the Fermi level, so with 0.1 eV of smearing electrons enter that band and hold the Fermi level there; the electron barrier uses HSE06's edge with its spin–orbit shift, which lies at +0.15 eV from that one"]}, "run_times": ["starting structure from the learned potential PET-MAD, 2 runs (185 to 213 atoms): 101 to 106 s each on 16 vCPUs (AMD EPYC).", "r²SCAN+rVV10 relaxation in our DFT code, 2 runs (185 to 213 atoms): 792 to 1,740 s each on 60 vCPUs (AMD EPYC).", "r²SCAN+rVV10 single point in our DFT code, 2 runs (185 to 213 atoms): 276 to 354 s each on 60 vCPUs (AMD EPYC, Intel Xeon).", "r²SCAN+rVV10 single points on the whole and its two parts in our DFT code, 2 runs (185 to 213 atoms): 233 to 395 s each on 60 vCPUs (AMD EPYC)."]}